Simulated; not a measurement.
{"formula": "Ba6BiSe4", "space_group": "Cmcm", "property": "magnetic ground state among collinear orders", "method": {"name": "r²SCAN+rVV10", "program": "dft", "known_error": "On metals with no moment on V to Ni or in an f shell in our tests, it told rightly whether a magnet has a net moment or is an antiferromagnet in 4 of 7, gave moments to 7 of 18 that have no magnetic order, and made weak magnets' moments several times too large. Its competing phases and elements may have used one too. Put on one zero, their energies agreed within 0.13 meV per atom in nine of ten, but about one magnetic run in fifty ended in another state."}, "notes": ["The moments are spins alone, and a site's is that within a sphere whose radius is about 0.4 of its atom's shortest bond.", "A label such as Ba2 counts that element's sites, in the structure's order.", "The values with spin–orbit coupling rest on a further run, with no atom moved and the spins started along c. All the others leave it out.", "The polarisation is averaged over about 0.1 eV.", "r²SCAN+rVV10 can give a metal moments that are too large, or that the real one lacks, and can choose the wrong order."], "caution": "Some of these results are doubtful; see the notes after them.", "values": {"magnetic_order": "ferromagnetic", "kind_of_order_is_decided_in_this_method": false, "net_moment_μB_per_formula_unit": 0.98, "magnetisation_T": 0.026, "site_moments_μB": {"Ba2": 0.08, "Ba4": 0.05}, "with_spin_orbit": {"net_spin_moment_μB_per_formula_unit": 0.95}, "without_it_on_the_same_k_points": {"net_spin_moment_μB_per_formula_unit": 0.95}, "list_of_orders": [{"order": "parallel spins", "energy_meV_per_magnetic_atom": 0}, {"order": "no moments", "energy_meV_per_magnetic_atom": 65}]}, "structure": {"cell": {"a": 4.77, "b": 15.32, "c": 23.694}, "sites": [["Ba", "4a", 0, 0, 0], ["Ba", "4c", 0, 0.1705, 0.25], ["Ba", "8f", 0, 0.2724, 0.5854], ["Ba", "8f", 0, 0.4559, 0.1643], ["Bi", "4c", 0, 0.8404, 0.25], ["Se", "8f", 0, 0.0926, 0.1227], ["Se", "8f", 0, 0.3621, 0.0412]], "relaxed_in": "r²SCAN+rVV10", "starting_structure": "a calculated one from the Alexandria database"}, "ground_state": {"method": "r²SCAN+rVV10", "program": "dft", "energy_above_hull_meV_per_atom": 32}, "notes_on_the_results": {"notes": ["By their coarse meshes of k-points, the list's energies can be several meV off.", "The magnetic order is undecided, since a rougher run with opposed spins, which are slight within the atomic spheres, ended near or below parallel spins and wasn't followed up. The values are for the lowest of the other states.", "No state is clearly lower than this one, of those found from eight collinear starts. The list's distances and energies, per magnetic atom, are from rougher runs with fewer k-points, on the structure relaxed from parallel spins. With the two compared states relaxed and with the full k-points, the best other state lies 56 meV per magnetic atom higher. Most of the moment lies outside the spheres of the atoms that count as magnetic, so these energies aren't couplings between those atoms' spins. One rougher run, whose opposed spins are slight within the atomic spheres, ended 0.7 meV per magnetic atom below parallel spins, and isn't counted among the other states. So parallel spins may lead by less or not at all. The atoms that count as magnetic here are half of the Ba.", "It isn't a half-metal: the minority spin has a gap of 0.71 eV, but the Fermi level lies 0.08 eV above it.", "The ground state's bands, in r²SCAN+rVV10, touch or overlap only slightly, and that functional can close a real gap.", "Spin–orbit coupling takes the ground state's density of states at the Fermi level from 0.12 to 0.09 per eV per atom."]}}